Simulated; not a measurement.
{"formula": "CoS2", "space_group": "Pa-3", "property": "the thermal expansion, the Grüneisen parameter, and the volume and bulk modulus when warm", "method": {"name": "quasi-harmonic phonons, starting from the crystal as relaxed in r²SCAN", "program": "The DFT code; the learned potential PET-OMat", "settings": {"functional": "PBEsol", "axes": false}, "run_in": "PBEsol", "in_general": "Phonons at a few wavevectors are calculated with the crystal pulled and pushed, after relaxing it in the chosen functional. Grüneisen's relation gives the expansion, at the volume of 0 K. Further anharmonicity and magnetic disorder are left out. For 50 simple crystals at 300 K, PBEsol and r²SCAN were typically 5–10% off measurement, and one time in ten a quarter off (Adachi, 2009; Corruccini and Gniewek, 1961; others). The DFT code gives the forces and stresses. Our own scripts take the compliance and the phonons by finite differences, and sum over the modes. Learned potentials, on structures that they relaxed, usually guide the choice of wavevectors and swelling.", "caveats": ["The ground state's runs didn't search the filling of the open d or f shell, so a state of lower energy, perhaps with a gap, may have been missed."]}, "structure": {"cell": {"a": 5.527}, "sites": [["Co", "4a", 0, 0, 0], ["S", "8c", 0.3904, 0.3904, 0.3904]], "relaxed_in": "r²SCAN", "starting_structure": "a measured one from the Crystallography Open Database"}, "values": {"mean_linear_thermal_expansion_at_300_K_by_PBEsol_in_10⁻⁶/K": null, "mean_linear_thermal_expansion_from_300_to_1000_K_by_PBEsol_in_10⁻⁶/K": null, "mean_Grüneisen_parameter_at_300_K_by_PBEsol": null, "thermal_pressure_coefficient_at_300_K_by_PBEsol_in_MPa/K": null, "Reuss_bulk_modulus_at_300_K_by_PBEsol_in_GPa": null, "heat_capacity_at_constant_pressure_at_300_K_by_PBEsol_in_J/(K·mol_of_atoms)": null, "volume_at_300_K_with_vibrations_by_PBEsol_in_Å³_per_atom": null, "mean_linear_thermal_expansion_at_300_K_in_the_full_quasi-harmonic_approximation_by_PBEsol_in_10⁻⁶/K": null, "share_of_the_positive_part_of_the_expansion_at_300_K_that_modes_with_a_negative_Grüneisen_parameter_cancel_by_PBEsol_in_%": null}, "notes_on_the_results": {"notes": ["Thermal expansion, quasi-harmonic to first order, in the DFT code with PBEsol, after relaxing the crystal again in that method, to 13.11 Å³ per atom. Its largest moment there is 0.74 μB, where r²SCAN gave 1.05. The expansion isn't settled, since in at least one of its runs a moment ended 0.4 μB from its value in the relaxed crystal, because either the moments are delicate or that run settled in another magnetic state."]}, "run_times": {"this_calculation": ["PBEsol single point, 7 runs (12 atoms, spin-polarised): from 6 s (54 k-points) to 44 s (9×9×9 k-mesh) on 4 vCPUs (Intel Xeon), summing to 2.9 min.", "PBEsol relaxation (12 atoms, 250 k-points, spin-polarised, 7 steps): 47 s on 16 vCPUs (Intel Xeon).", "The learned potential PET-OMat, relaxation, and quasi-harmonic phonons in supercells (12-atom unit cell): 91 s on 4 vCPUs (AMD EPYC).", "Together these used 30 vCPU-minutes."]}}